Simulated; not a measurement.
{"subject": "Diffusion of one Ag adatom on monolayer 1T-SnS₂", "series": ["Adatoms on monolayer 1T-SnS₂, in which the adatom changes", "Ag adatoms on free-standing monolayers, in which the monolayer changes"], "substrate": "The cell has Sn₁₆S₃₂ and one adatom, in 14.62 × 14.62 Å at 60°, and is 18.4 Å high. The sheet is free-standing, with no atom held, and its unstrained r²SCAN+rVV10 lattice constant is 3.655 Å. The clean slab was relaxed in each semilocal method, also from one random shake, which found nothing lower by over 0.02 eV.", "method": {"r²SCAN+rVV10": "Plane-wave PAW in the DFT code, with a cutoff of 450 eV (the middle of a smooth one), 2 × 2 k-points centred on Γ, Gaussian smearing of 0.01 eV extrapolated to zero, and a dipole correction. Spin is collinear, with a free moment. Each site and saddle is converged to 0.03 eV/Å on DFT's own forces, and each saddle's DFT curvature along its path is negative or nearly zero, unless a doubt says otherwise. Forces had an SCF tolerance of 1e-6 eV an atom, which is looser than the default. Each energy had the default, and the program's search for lower electronic states.", "rev-vdW-DF2": "Converged in the same way at its own lattice constant (+0.8%), with a cutoff of 420 eV. Its points began at r²SCAN+rVV10's, and it had no search of its own for other sites or paths.", "PBEsol": "Converged in the same way at its own lattice constant (-0.3%), with a cutoff of 420 eV. Its points began at r²SCAN+rVV10's, and it had no search of its own for other sites or paths.", "HSE06+D3(BJ)": "Single points on r²SCAN+rVV10's structures, at 420 eV, with the search for lower electronic states. D3 has its published weights, under which its coefficients can jump along a path, so the barriers are HSE06's without it. Only each route's highest saddle was repeated.", "search": "The learned potential PET-MAD-S v1.6.0, corrected to this case's 13 r²SCAN+rVV10 points, proposed the structures. From 8 unlike places it found 2 sites and traced 2 paths between sites. Exchange with the surface's atoms isn't covered. Every energy here is DFT's, but which sites a saddle joins, and the stability of each point in other directions, rest on that corrected potential.", "left_out": "The energies have no zero-point or thermal part, and no spin–orbit coupling. The cell is neutral, and the surface has no defects but those named."}, "known_errors": ["Against 87 measured barriers on flat faces, mostly of metals, r²SCAN+rVV10's median error is 26% (0.08 eV), more often too high than too low, which misses our mark of 20%. Between cases that share an adatom or a substrate and differ by over 0.1 eV, it has the right order in 169 of 186 pairs, with a mean error of 47% of the mean difference. The measurements have errors too, and those of different laboratories sometimes differ severalfold. Only 9 of them aren't on metals (Ge(001), Si(001), TiO2(110), graphene), and there the median error is 31% (0.09 eV), or 26% in PBEsol.", "Against 26 measured adsorption energies of metal atoms, nearly all on metals, r²SCAN+rVV10's median error is 26% (0.53 eV; always guessing the measured median gives 15%), and it binds too strongly in 21. That misses our mark of 10%.", "A harder search from other starts, begun on another potential, was made for 10 random cases of this sort. It changed 1 of 8 barriers by over 0.03 eV (+0.03 eV), and 1 more had a value in only one of the searches. Rearranged structures are only met by chance, and it met one over 0.1 eV below the usual search's lowest in none of those cases. In one its lowest site was 0.4 eV (15%) higher.", "In 5 random cases on sheets, a wider cell changed barriers by a mean of 0.01 eV (2% of their mean size) and at most 0.02 eV, and adsorption energies by a mean of 0.03 eV (1% of their mean size) and at most 0.08 eV. In 1 case the larger cell gave no barrier."], "meanings": "An adsorption energy is from the clean slab and the free atom, and is negative where the atom binds. A barrier for hopping is the highest saddle on the lowest route that was found from the adatom's lowest site to a copy of it, less that site's energy. A structure counts as rearranged, and not as a site, if an atom of the slab has left its place, or if the adatom lies over 2 Å below where it would touch the slab from above (by covalent radii).", "doubts": ["Some of these results are doubtful; see the notes after them."], "energies_eV": {"barrier for hopping, in the easiest direction": {"r²SCAN+rVV10": 0.293, "rev-vdW-DF2": 0.279, "PBEsol": 0.329, "HSE06": 0.233}, "adsorption energy": {"r²SCAN+rVV10": -1.759, "rev-vdW-DF2": -1.704, "PBEsol": -1.939, "HSE06+D3(BJ)": -1.565}}, "agreement_between_methods": ["The barrier for hopping spans 0.096 eV among these 4 methods, or 34% of their mean size.", "The adsorption energy spans 0.374 eV among these 4 methods, or 21% of their mean size.", "They agree on the sign of each energy that more than one of them gives."], "rates_per_second": {"about": "At 25, 100, 250 and 400 °C, for crossing one copy of that saddle from the site that its barrier counts from, by transition-state theory with no tunnelling or recrossing. Every method takes r²SCAN+rVV10's prefactors, which treat the adatom alone, on a held slab, as a quantum harmonic oscillator. The prefactors haven't been checked against measurements, and an error of 0.1 eV in a barrier changes a rate 49-fold at 25 °C and 5.6-fold at 400 °C.", "hopping, in the easiest direction": {"prefactor": "2.0e12, 2.0e12, 2.0e12, 2.0e12 (from vibrations of 2.4, 2.4 and 3.1 THz at the site, and 2.8 and 3.2 THz across the saddle)", "r²SCAN+rVV10": "2.2e7, 2.2e8, 3.0e9, 1.3e10", "rev-vdW-DF2": "3.8e7, 3.4e8, 4.1e9, 1.6e10", "PBEsol": "5.5e6, 7.2e7, 1.3e9, 6.8e9", "HSE06": "2.3e8, 1.4e9, 1.1e10, 3.6e10", "fastest_over_slowest": "42, 20, 8.4, 5.2"}}, "routes_in_r²SCAN+rVV10": {"barrier for hopping, in the easiest direction": "Routes of this height span the whole plane. On the corrected potential one of them has 2 moves, of 2.1 and 2.1 Å, and advances by (-1.8, 3.2) Å."}, "sites_and_saddles_in_r²SCAN+rVV10": {"lowest site": {"place": "the site above a chalcogen of the lower plane", "nearest_neighbours_A": "3 S at 2.54", "height_over_the_clean_slab's_outermost_atom_A": 1.45, "most_displaced_atom_of_the_slab": "Sn, by 0.07 Å", "adatom's_Bader_charge_e": 0.54, "adatom's_Hirshfeld_moment_muB": 0.0, "cell's_moment_muB": 0.47, "atoms_around_the_adatom_A": "Ag 0.00 0.00 0.00; S 1.82 -1.05 -1.43; S -1.82 -1.05 -1.43; S 0.00 2.10 -1.43; Sn 0.00 -2.13 -2.95; Sn 1.85 1.07 -2.95; Sn -1.85 1.07 -2.95"}, "saddle of the hop": {"energy_over_the_lowest_site_eV": 0.293, "place": "0.7 Å from the site above Sn", "nearest_neighbours_A": "2 S at 2.48, 1 S at 3.15, 1 Sn at 3.30", "height_over_the_clean_slab's_outermost_atom_A": 1.59, "most_displaced_atom_of_the_slab": "Sn, by 0.18 Å", "adatom's_Bader_charge_e": 0.54, "adatom's_Hirshfeld_moment_muB": 0.0, "adatom's_rough_share_of_the_motion_along_the_path": 0.95, "atoms_around_the_adatom_A": "Ag 0.00 0.00 0.00; S -0.59 -1.79 -1.62; S 1.25 1.41 -1.62; S -2.35 1.36 -1.61; Sn -0.59 0.34 -3.23; S 3.05 -1.76 -1.56"}, "other site 1": {"energy_over_the_lowest_site_eV": 0.247, "place": "the site above Sn", "nearest_neighbours_A": "2 S at 2.59, 1 S at 2.60, 1 Sn at 3.19", "height_over_the_clean_slab's_outermost_atom_A": 1.51, "most_displaced_atom_of_the_slab": "Sn, by 0.22 Å", "adatom's_Bader_charge_e": 0.55, "adatom's_Hirshfeld_moment_muB": 0.0, "cell's_moment_muB": 0.47, "atoms_around_the_adatom_A": "Ag 0.00 0.00 0.00; S 0.00 -2.08 -1.54; S -1.81 1.04 -1.54; S 1.81 1.05 -1.54; Sn 0.00 0.00 -3.19; S -3.65 -2.11 -1.51; S 3.66 -2.11 -1.51; S 0.00 4.22 -1.51"}}, "clean_surface": {"band_edges_on_a_Γ_centred_3x3_mesh_from_the_vacuum_eV": {"r²SCAN+rVV10": [-7.12, -5.16], "HSE06+D3(BJ)": [-7.41, -4.94]}, "the_same_at_the_k_points_of_the_adatom's_runs,_which_can_miss_the_edges": {"r²SCAN+rVV10": [-7.12, -5.16], "HSE06+D3(BJ)": [-7.41, -4.94]}}, "free_atom": {"moment_muB": {"r²SCAN+rVV10": 1.0, "rev-vdW-DF2": 1.0, "PBEsol": 1.0, "HSE06+D3(BJ)": 1.0}}, "notes_on_the_results": {"doubts": ["In r²SCAN+rVV10 the lowest site, saddle of the hop and other site 1 have partly filled or nearly touching levels, so the energy and moment there may depend on the cell and the k-mesh, and no polaron was sought.", "For the lowest site, the program warned in HSE06+D3(BJ) that the state's uneven filling of the k-points may be an artefact of exact exchange.", "In HSE06+D3(BJ) the lowest site and saddle of the hop have partly filled or nearly touching levels, so the energy and moment there may depend on the cell and the k-mesh, and no polaron was sought."]}, "run_times": ["r²SCAN+rVV10 scan of a sheet's lattice constant in the DFT code (3 atoms): 14 s on 8 vCPUs (AMD EPYC).", "r²SCAN+rVV10 relaxation of a clean slab (48 atoms): 58 s on 16 vCPUs (AMD EPYC).", "search for sites and paths on the learned potential PET-MAD-S v1.6.0 (49 atoms): 52 s on 8 vCPUs (Intel Xeon).", "r²SCAN+rVV10 single points that steer the search in the DFT code, 3 runs (49 atoms): 10 to 14 s each on one H100.", "search for sites and paths on the learned potential PET-MAD-S v1.6.0, corrected to the DFT points so far, 3 runs (49 atoms): 68 to 133 s each on 8 vCPUs (AMD EPYC).", "r²SCAN+rVV10 points that settle a minimum, and its search for lower states, in the DFT code, 2 runs (49 atoms): 23 to 27 s each on one H100.", "r²SCAN+rVV10 points that settle a saddle, and its search for lower states, in the DFT code (49 atoms): 40 s on one H100.", "r²SCAN+rVV10 single point of a clean slab, with the search for lower states, in the DFT code (48 atoms): 44 s on 16 vCPUs (AMD EPYC).", "r²SCAN+rVV10 states of a free atom in the DFT code (1 atoms): 28 s on 8 vCPUs (AMD EPYC).", "r²SCAN+rVV10 single point of a clean slab, for its band edges, in the DFT code (48 atoms): 8 s on one H200.", "r²SCAN+rVV10 single points for the adatom's vibrations in the DFT code, 2 runs (49 atoms): 15 s each on one H100.", "rev-vdW-DF2 scan of a sheet's lattice constant in the DFT code (3 atoms): 21 s on 8 vCPUs (AMD EPYC).", "rev-vdW-DF2 relaxation of a clean slab, 2 runs (48 atoms): 14 to 67 s each on 16 vCPUs (AMD EPYC).", "rev-vdW-DF2 single point of a clean slab, with the search for lower states, in the DFT code (48 atoms): 38 s on 16 vCPUs (AMD EPYC).", "rev-vdW-DF2 states of a free atom in the DFT code (1 atoms): 23 s on 8 vCPUs (AMD EPYC).", "rev-vdW-DF2 points that settle a minimum, and its search for lower states, in the DFT code, 2 runs (49 atoms): 21 to 29 s each on one H100.", "rev-vdW-DF2 points that settle a saddle, and its search for lower states, in the DFT code (49 atoms): 29 s on one H100.", "PBEsol scan of a sheet's lattice constant in the DFT code (3 atoms): 15 s on 8 vCPUs (AMD EPYC).", "PBEsol relaxation of a clean slab, 2 runs (48 atoms): 8 to 37 s each on 16 vCPUs (AMD EPYC).", "PBEsol single point of a clean slab, with the search for lower states, in the DFT code (48 atoms): 32 s on 16 vCPUs (AMD EPYC).", "PBEsol states of a free atom in the DFT code (1 atoms): 9 s on 8 vCPUs (AMD EPYC).", "PBEsol points that settle a minimum, and its search for lower states, in the DFT code, 2 runs (49 atoms): 26 to 37 s each on one H100.", "PBEsol points that settle a saddle, and its search for lower states, in the DFT code (49 atoms): 24 s on one H100.", "HSE06+D3(BJ) single point of a clean slab, with the search for lower states, in the DFT code (48 atoms): 22 s on one H200.", "HSE06+D3(BJ) states of a free atom in the DFT code (1 atoms): 20 s on 8 vCPUs (AMD EPYC).", "HSE06+D3(BJ) single point of a clean slab, for its band edges, in the DFT code (48 atoms): 8 s on one H200.", "HSE06+D3(BJ) single points, with the search for lower states, in the DFT code (49 atoms): 56 s on one H100."]}